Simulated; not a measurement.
{"formula": "Ca3Pd2", "space_group": "R-3", "property": "phonon spectrum", "method": {"name": "harmonic phonons by finite displacements in r²SCAN", "program": "The DFT code for the forces and phonopy 4.13 for the interpolation, with our own scripts for the force constants and sums", "known_error": "In our tests on crystals that r²SCAN makes metals without moments, the entropy at 298 K was typically 2% from the measured one and at worst 13% too low (13 crystals), the highest optical frequency at Γ, without any longitudinal shift, typically 4% and at worst 14% (14), and the zone's boundary wasn't tested."}, "notes": ["The force constants are from frozen waves at 4 distinct wavevectors, on a superlattice that is at least 15 Å across.", "The electrons are smeared by 0.15 eV, which weakens any anomaly that comes from the Fermi surface.", "The sums over the modes are given whether or not the crystal survives to each temperature, and leave out anharmonicity, thermal expansion and the electrons' part.", "The k-points can move a metal's low modes far: in our tests a denser mesh raised one by half in one metal, and made a large imaginary one real in another.", "An instability that the Fermi surface causes between the calculated wavevectors could be missed, as could a weak one to a uniform strain.", "The Debye temperature is that of a Debye spectrum with the same mean frequency, and can lie far from the usual one, which rests on the sound waves.", "The dispersion's lines are in the reciprocal axes of the conventional cell, and run from Γ up to the wave that doubles the primitive cell. A point with * is interpolated, which is least sure for the lowest branches, and can make a real mode imaginary.", "Wavevectors q are in the reciprocal axes of the conventional cell."], "structure": {"cell": {"a": 8.92, "c": 16.885}, "sites": [["Ca", "3a", 0, 0, 0], ["Ca", "6c", 0, 0, 0.2036], ["Ca", "18f", 0.0118, 0.2616, 0.5933], ["Pd", "18f", 0.0212, 0.6094, 0.5657]], "relaxed_in": "r²SCAN", "starting_structure": "a calculated one from the Materials Project"}, "values": {"has_imaginary_modes": false, "highest_frequency_cm-1": 216, "optical_frequencies_at_gamma_cm-1": [58, 62, 62, 70, 70, 72, 72, 73, 81, 81, 89, 89, 94, 94, 99, 111, 116, 116, 127, 127, 132, 134, 135, 135, 143, 145, 145, 147, 147, 154, 159, 163, 167, 167, 180, 185, 185, 207, 207, 209, 211, 211], "frequencies_at_zone_boundary_cm-1": {"q = (1/2, 0, 1/2)": [41, 44, 51, 54, 57, 65, 68, 70, 73, 73, 76, 80, 80, 83, 84, 94, 95, 99, 108, 111, 114, 125, 127, 128, 129, 136, 138, 140, 143, 144, 152, 152, 158, 164, 168, 170, 176, 180, 187, 190, 193, 198, 202, 209, 214], "q = (0, 0, 3/2)": [47, 47, 57, 58, 58, 65, 65, 69, 69, 70, 72, 72, 75, 78, 78, 78, 92, 94, 110, 110, 120, 128, 135, 135, 139, 139, 139, 143, 143, 154, 156, 156, 156, 164, 168, 174, 175, 175, 182, 182, 195, 195, 204, 214, 214], "q = (0, 1/2, 1)": [47, 48, 52, 56, 59, 61, 65, 66, 70, 73, 73, 77, 80, 84, 85, 92, 97, 98, 111, 114, 119, 122, 127, 129, 131, 136, 140, 141, 143, 150, 151, 155, 160, 162, 166, 168, 176, 176, 188, 193, 196, 200, 200, 203, 214]}, "dispersion_cm-1": {"(ζ, 0, 0)": {"ζ = 0": [0, 0, 0, 58, 62, 62, 70, 70, 72, 72, 73, 81, 81, 89, 89, 94, 94, 99, 111, 116, 116, 127, 127, 132, 134, 135, 135, 143, 145, 145, 147, 147, 154, 159, 163, 167, 167, 180, 185, 185, 207, 207, 209, 211, 211], "ζ = 3/4*": [42, 43, 53, 55, 62, 64, 66, 68, 70, 71, 72, 76, 78, 82, 86, 90, 90, 98, 108, 114, 116, 125, 127, 130, 134, 135, 142, 145, 147, 148, 151, 155, 158, 159, 169, 170, 173, 179, 184, 188, 193, 196, 208, 210, 213], "ζ = 3/2": [47, 48, 52, 56, 59, 61, 65, 66, 70, 73, 73, 77, 80, 84, 85, 92, 97, 98, 111, 114, 119, 122, 127, 129, 131, 136, 140, 141, 143, 150, 151, 155, 160, 162, 166, 168, 176, 176, 188, 193, 196, 200, 200, 203, 214]}, "(ζ, ζ, 0)": {"ζ = 0": [0, 0, 0, 58, 62, 62, 70, 70, 72, 72, 73, 81, 81, 89, 89, 94, 94, 99, 111, 116, 116, 127, 127, 132, 134, 135, 135, 143, 145, 145, 147, 147, 154, 159, 163, 167, 167, 180, 185, 185, 207, 207, 209, 211, 211], "ζ = 1/3*": [43, 46, 51, 53, 59, 65, 67, 69, 71, 72, 76, 78, 79, 83, 84, 93, 96, 98, 111, 112, 115, 121, 126, 130, 133, 136, 136, 141, 144, 148, 153, 156, 158, 158, 164, 172, 176, 180, 189, 190, 193, 196, 201, 206, 214], "ζ = 1/2": [47, 48, 52, 56, 59, 61, 65, 66, 70, 73, 73, 77, 80, 84, 85, 92, 97, 98, 111, 114, 119, 122, 127, 129, 131, 136, 140, 141, 143, 150, 151, 155, 160, 162, 166, 168, 176, 176, 188, 193, 196, 200, 200, 203, 214]}, "(0, 0, ζ)": {"ζ = 0": [0, 0, 0, 58, 62, 62, 70, 70, 72, 72, 73, 81, 81, 89, 89, 94, 94, 99, 111, 116, 116, 127, 127, 132, 134, 135, 135, 143, 145, 145, 147, 147, 154, 159, 163, 167, 167, 180, 185, 185, 207, 207, 209, 211, 211], "ζ = 3/4*": [28, 28, 53, 59, 60, 60, 67, 67, 71, 71, 72, 77, 77, 85, 91, 91, 91, 98, 112, 112, 112, 128, 128, 130, 138, 138, 139, 142, 142, 142, 155, 155, 156, 160, 170, 170, 172, 174, 184, 184, 198, 198, 208, 215, 215], "ζ = 3/2": [47, 47, 57, 58, 58, 65, 65, 69, 69, 70, 72, 72, 75, 78, 78, 78, 92, 94, 110, 110, 120, 128, 135, 135, 139, 139, 139, 143, 143, 154, 156, 156, 156, 164, 168, 174, 175, 175, 182, 182, 195, 195, 204, 214, 214]}}, "density_of_states": {"bin_width_cm-1": 20, "percent_of_modes": [0, 2, 8, 18, 12, 7, 13, 14, 10, 9, 7]}, "mean_frequency_cm-1": 123, "mean_frequency_by_element_cm-1": {"Ca": 151, "Pd": 81}, "debye_temperature_of_the_mean_frequency_K": 236, "widest_gap_cm-1": 8, "branch_groups": [{"branches": 18, "range_cm-1": [0, 100], "kinetic_energy_percent": {"Pd": 85, "Ca": 15}}, {"branches": 27, "range_cm-1": [108, 216], "kinetic_energy_percent": {"Ca": 90}}], "zero_point_energy_meV_per_atom": 22.9, "vibrational_free_energy_meV_per_atom": {"50 K": 22, "100 K": 16, "200 K": -9, "298 K": -46, "600 K": -204, "1000 K": -472}, "vibrational_entropy_J_per_K_mol_atoms": {"50 K": 6.0, "100 K": 16.5, "200 K": 31.3, "298 K": 40.8, "600 K": 57.9, "1000 K": 70.6}, "isochoric_heat_capacity_J_per_K_mol_atoms": {"50 K": 10.8, "100 K": 19.0, "200 K": 23.2, "298 K": 24.1, "600 K": 24.7, "1000 K": 24.9}, "isochoric_specific_heat_at_298_K_J_per_g_K": 0.362, "mean_on_site_force_constant_N_per_m": {"Ca": 58, "Pd": 47}, "rms_displacement_along_one_axis_at_298_K_Å": {"Ca": 0.116, "Pd": 0.125}, "rms_displacement_along_one_axis_at_0_K_Å": {"Ca": 0.056, "Pd": 0.047}, "rms_displacement_by_axis_at_298_K_Å": {"Ca": {"c": 0.116, "perpendicular to c": 0.116}, "Pd": {"c": 0.121, "perpendicular to c": 0.128}}}, "ground_state": {"method": "r²SCAN", "program": "dft", "energy_above_hull_meV_per_atom": 0, "magnetic_order": "none"}, "notes_on_the_results": {"notes": ["The zone's boundary is listed only where a wave doubles the cell. The softest mode there has 81% of its kinetic energy on Pd and 19% on Ca. Pd moves furthest."]}, "run_times": {"this_property": ["r²SCAN single point, 73 runs: from 16 s (15 atoms, 6×6×6 k-mesh) to 3.7 min (30 atoms, 108 k-points) on 16 vCPUs, summing to 2.0 h.", "phonopy, phonon spectrum and thermal properties from given force constants (15 atoms): 1 s on 4 vCPUs (Intel Xeon).", "phonopy, phonon density of states from given force constants (15 atoms): 1 s on 4 vCPUs (Intel Xeon).", "phonopy, phonon dispersion from given force constants (15 atoms): 1 s on 4 vCPUs (Intel Xeon).", "Together these used 33 vCPU-hours."]}}